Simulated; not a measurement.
{"formula": "CsCd(NO2)3", "space_group": "R3", "property": "electronic permittivity and Born charges", "method": {"name": "HSE06 perturbation theory, with the ions held, on the structure from r²SCAN", "program": "dft", "known_error": "In our tests of HSE06 on 19 crystals without moments, the electronic permittivity was typically 2% from the measured one, and at worst 35% too low."}, "notes": ["The indices and the reflectance, at normal incidence, hold well below the gap and above the vibrations, and the polarisability is by Clausius and Mossotti's relation. A single permittivity is a mean over directions, and the single index and the reflectance follow from the mean electronic permittivity. The principal indices are listed lowest first, and the birefringence is their spread.", "Tensors have x along a and y in the plane of a and b, and a Born tensor is that of the atom at its site's listed position, with a row for each direction of the field. An element's sites are numbered in the structure's order.", "The structure's stability wasn't tested in HSE06.", "The remaining notes are on the crystal's structure and ground state.", "The gap in r²SCAN is typically 20 to 30% too narrow, by our tests."], "caution": "The crystal's structure or ground state is in some doubt; see the notes after the results.", "values": {"electronic_permittivity": 2.71, "refractive_index": 1.65, "principal_refractive_indices": [1.64, 1.65, 1.65], "birefringence": 0.01, "reflectance_below_the_gap": 0.06, "electronic_polarisability_Å3_per_formula_unit": 14.1, "electronic_permittivity_tensor": [[2.72, 0, 0], [0, 2.72, 0], [0, 0, 2.69]], "born_charges_e": [{"site": "Cs", "mean": 1.4, "tensor": [[1.4, 0, 0], [0, 1.4, 0], [0, 0, 1.41]]}, {"site": "Cd", "mean": 2.41, "tensor": [[2.41, 0.05, 0], [-0.05, 2.41, 0], [0, 0, 2.39]]}, {"site": "N", "mean": 0.92, "tensor": [[1.29, 0.9, 1.03], [0.86, 0.72, 0.71], [1.08, 0.49, 0.75]]}, {"site": "O1", "mean": -1.13, "tensor": [[-1.15, -0.97, -0.11], [-0.31, -1.5, 0.15], [-0.53, -0.48, -0.75]]}, {"site": "O2", "mean": -1.06, "tensor": [[-0.68, 0.22, 0.02], [-0.37, -1.23, 1.01], [0.55, 0.32, -1.27]]}]}, "structure": {"cell": {"a": 7.731, "c": 9.396}, "sites": [["Cs", "3a", 0, 0, 0], ["Cd", "3a", 0, 0, 0.4632], ["N", "9b", 0.1776, 0.3869, 0.3056], ["O", "9b", 0.0098, 0.2348, 0.2854], ["O", "9b", 0.1042, 0.7253, 0.4077]], "relaxed_in": "r²SCAN", "starting_structure": "a measured one from the Crystallography Open Database"}, "ground_state": {"method": "r²SCAN", "program": "dft", "energy_above_hull_meV_per_atom": 101, "magnetic_order": "none"}, "notes_on_the_results": {"notes": ["The remaining notes are on the crystal's structure and ground state.", "Learned potentials relaxed some other structures of this formula and put them higher, and DFT didn't calculate them, so one may still be lower."]}, "run_times": {"this_property": ["HSE06 single point (11 atoms, 32 k-points): 10 s on 16 vCPUs (AMD EPYC).", "HSE06 DFPT permittivity and Born charges with their ground state (11 atoms, 32 k-points, further k-points of its own for the field's response): 36 s on 16 vCPUs (AMD EPYC).", "Together these used 12 vCPU-minutes."]}}